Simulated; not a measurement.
{"title": "Selective deposition: Ru(chd)(CO)₃ [tricarbonyl(1,3-cyclohexadiene)ruthenium] on a layer of the inhibitor BuPO₃H₂ [butylphosphonic acid] on methylated amorphous SiO₂ (a model of SiOCH), with 2.8 Si–CH₃ and 1.4 OH per nm²", "layer": {"each_molecule_binds_by": "BuPO₃H₂ + OH* → PC₄H₁₀O₃* + H₂O", "molecules_in_the_full_cell": 1, "molecules_per_nm2": 0.7, "note": "The layer is taken as given here, whether or not it would form and last at a process's temperature."}, "notation": "A star marks what is bound to the surface, and an inhibitor's group is written as its formula in square brackets.", "series": [{"series": "Selective deposition: Ru(chd)(CO)₃ [tricarbonyl(1,3-cyclohexadiene)ruthenium] on a layer of BuPO₃H₂ [butylphosphonic acid] on each surface", "what_changes": "the surface"}, {"series": "Selective deposition: each precursor on a layer of BuPO₃H₂ [butylphosphonic acid] on methylated amorphous SiO₂ (a model of SiOCH), with 2.8 Si–CH₃ and 1.4 OH per nm²", "what_changes": "the precursor"}, {"series": "Selective deposition: Ru(chd)(CO)₃ [tricarbonyl(1,3-cyclohexadiene)ruthenium] on a layer of each inhibitor on methylated amorphous SiO₂ (a model of SiOCH), with 2.8 Si–CH₃ and 1.4 OH per nm²", "what_changes": "the inhibitor"}], "method": {"slab": "The slab was cut from a glass that the learned potential PET-MAD-S 1.6 quenched from the melt, and that r²SCAN+rVV10 relaxed to zero stress. Its lower part is held, and the cut bonds there are capped with H or OH. That potential chose which silanols to condense, and CH₃ then took the place of four of the six OH that were left. One OH lies in the open, and the other is sheltered, on a Si that also bears a CH₃. r²SCAN+rVV10 relaxed that, and found none of a learned potential's annealed forms lower. Learned potentials proposed the layer's packing. For this record DFT relaxed all but the 34 held atoms of the slab's 125 (Si₂₉PC₈H₂₉O₅₈), in a periodic cell of 12.05 by 12.04 Å at 91° (1.45 nm²) that is 27.5 Å high.", "dft": "Plane-wave PAW DFT, with a cutoff of 540 eV (around which the plane waves fade out), the Γ point alone, Gaussian smearing of 0.01 eV and a dipole correction. Each gas is one molecule in a box, at the same cutoff. Structures were converged on r²SCAN+rVV10's own forces, to 0.05 eV/Å, or at worst 0.1, unless a doubt says otherwise, by our optimiser, in which a learned potential only chooses the next point. Each energy is then a single point with a search for lower electronic states, magnetic ones included. The values in HSE06-D3(BJ), optB88-vdW, rev-vdW-DF2 and ωB97M-V are such single points on r²SCAN+rVV10's structures, and not those methods' own minima or saddles.", "search": "The structures were proposed by the potential PET-MAD (PET-MAD-S 1.6, learned from r²SCAN without spin), with D3(BJ) added. For binding, the whole precursor was dropped on the layer from up to 32 starts, and the lowest were briefly annealed with the layer. A reaction's own start counts as bound too, unless the potential's way in to it has a hump that would hinder it. A lower start behind such a hump is noted, or listed as a reaction if it binds by over 1.8 eV. Each search's energies count from the lowest, in DFT, of a few forms of the layer alone, among them any lower one that it had itself made. These reactions were searched, unless a note says otherwise: the sort that is fastest on the clean face and up to two others, at the roomiest places that the layer leaves, and the likeliest of a few sorts of attack on the inhibitor. For each, the precursor was lowered into the layer from up to 32 starts, held with its bonds half made, and annealed. The lowest structures were climbed to saddles, or scanned along those bonds. Where the top was low, the precursor was also drawn back out by stages, to look for a higher point on its way in. DFT then converged the best path's top and its products, but didn't follow the path between them. A saddle has a negative curvature in DFT along the reacting bonds, and may have soft unstable motions besides. Where none was reached, the top is a structure that springs held, without the springs' energy, which can lie above or below the true saddle. Where the way in has a top too, the values are for the one whose free energy at 500 K is estimated to be higher, and each rate takes whichever is higher by its own method and temperature. A second learned potential also annealed some of the best structures, and its structure is used where DFT found that clearly lower. A lower pose or path, or another reaction altogether, may exist.", "warnings": "The optimiser's points go through the program's interface for dynamics, which can warn of a trajectory's energy whenever the search jumps to an unrelated structure. A real change of electronic state at a given structure shows against its single point, and is then listed as a doubt.", "states": "All of these are r²SCAN+rVV10's, unless a key names another method. An atom's number is its place in the cell, and a bonded neighbour is any atom within about 1.3 times the sum of the covalent radii, which at a saddle can be a mere contact. Energies count from the surface before the step, with any arriving gas far away. A slab's gap and edges are those of the whole thin slab at its k-points, surface states and underside included, so they aren't the material's own. The dipole is the whole cell's, and is positive where its positive end is on top. The room above a site is the mean distance to the inhibitors' nearest heavy atom from points 1.5, 3 and 4.5 Å above it, each counted up to 6 Å. Positions are those of the precursor and the atoms that hold it, with the vacuum along +z.", "rates": "Rates are by transition-state theory, from each named method's energies on r²SCAN+rVV10's structures, with a value for each temperature. The spread is the range of the methods' logarithms. rev-vdW-DF2 and optB88-vdW are close kin, so their agreement shows little. Gases are ideal, with their translation, rigid rotation, symmetry number and spin. Estimated vibrations come from a rule of ours, which turns a gas's rigid motions into soft vibrations and is fitted to calculated ones, so their prefactors are only typical ones. On 919 calculated states, most of them outside that fit, it misses the free energy's thermal part by 12% on average (about 13-fold in a rate at 280 °C), and by far more with bulky ligands, so it's shifted to match a like calculated state where there is one. For a bulky precursor that is bonded or reacting on an insulator's layer, that shift instead comes from fits of ours to how tightly its structure is held, made on about 4,000 calculated states. With each face left out in turn, they miss those states' thermal part by 5% on average (about threefold in a rate at 250 °C). They're less sure in the most crowded states, and at a top that is no saddle. Every site is taken to cover 0.2 nm², to match the calculated one, to ignore its neighbours and to trap each molecule that strikes it while it's empty. Desorption follows from that by detailed balance. “At once” marks a constant over kT/h, about 10¹³ s⁻¹, where this theory fails and no spread is given. A reaction's rate is how fast an unreacted site is converted for good, if that were its only reaction. A product can fall back until its by-product leaves, or until a further step uses it up, which is assumed to take a second. Only the time that a site spends unreacted is counted, so a rate can exceed that step's. The rate includes the wait for a molecule, so it can't exceed the collisions, and methods that all reach that limit may still differ on the barrier. Tunnelling, other conformers and a weakly bound molecule's free gliding are left out, so the spread isn't the whole error. These are single steps on an ideal face, and not rates of growth."}, "known_errors": ["This method's transition states missed our check against measurements: r²SCAN+rVV10 put 18 of 19, mostly of small molecules on silicon and metals, lower against the gas than experiments do, and was off by 0.38 eV on average (76% of their mean size, or 3.7 decades in a rate at 250 °C), and rev-vdW-DF2 by 0.30 eV (59%). A second check judged r²SCAN+rVV10's mean errors by pass marks that we fixed beforehand. Its measurements are mostly of small molecules, and its desorptions mostly of weakly bound ones, near 200 K. The 55 free-energy barriers to desorption from metals were 22% off, mostly too high, which passes, but is no better than guessing one value for all (rev-vdW-DF2 was 30% off, mostly too low, and misses). Without Au and Ag r²SCAN+rVV10's error is 32%, which would miss. The 31 on bare oxides and graphite were 18% off, which passes (rev-vdW-DF2 was 29% off, and misses). The 20 prefactors of desorption were 1.5 decades off, mostly too high, which only just passes, but is no better than guessing one value for all. The 16 free-energy barriers to a first reaction on metals were 26% off, mostly too low, which misses (rev-vdW-DF2 was 26% off, mostly too low, and misses). The 14 free-energy barriers to a layer's decomposition on metals were 51% off, mostly too high, which misses, and is no better than guessing one value for all (rev-vdW-DF2 was 50% off, and misses). The worst was four times too high, in a perfect layer that left its fragments no free site, and 3 more layers gave no value. The 10 chances that a precursor reacts at a collision were 4.2 decades off, too high in 8, which misses, and is no better than guessing one value for all (rev-vdW-DF2 was 4.0 decades off, too high in 8, and misses). About half of those references are our estimates from the dose that saturates a face, whereas the calculation is for its best site. The 12 chances that H₂ or CH₄ reacts at a collision with a metal were 1.6 decades off, too high in 12, which passes (rev-vdW-DF2 was 1.0 decades off, too high in 10, and passes). The 43 full layers' densities were 27% off, which misses. On metals the outcome was right for 42 of 43 molecules that react on heating, and 18 of 27 that leave whole, which misses. Another 5 of its slowest cases hadn't ended. No rate was checked for a precursor of Mo, Ru or Hf, on a native oxide, or for any precursor on a layer.", "The layer is one packing in a small periodic cell, on an ideal slab, and a missing molecule repeats in every cell. A real layer has a range of gaps, and boundaries and dirt, and can spread aside to make room. A co-reactant can also change it, as by hydrolysing a silane's remaining ligands. So these numbers don't say whether a real film grows. No barrier in a layer has been checked against a measurement.", "Forty cases on layers were searched again, from another seed and with twice the effort. In r²SCAN+rVV10, 76 bound states moved by 0.06 eV on average (5% of the binding), and three were lower by 0.2 to 0.9 eV. 126 reactions' tops moved by 0.15 eV (13% of their mean distance from the gas's level): 12 were lower by 0.2 to 1.3 eV, and 14 higher by 0.2 to 1.0. So the fastest rate at 250 °C moved over a hundredfold on 17 of 75 faces. Both searches share their potentials and their rules for sites, and can miss the same path.", "Outside the rates, energies are electronic ones, extrapolated to no smearing, with no zero-point, thermal or entropy terms and no spin–orbit coupling. They hold for this slab and coverage, and the slab's size wasn't varied for this case.", "These are calculated steps on ideal slabs, and no forecast of whether or where a film grows, even where the methods agree. A rule that we built on such steps called 22 of 50 published cases of selective deposition rightly (44%), where always saying “no selectivity” gets 25.", "The SiOCH slab may not be in its lowest form. "], "doubts": ["This is one patch of 1.5 nm² of one glass, whose sites differ from each other and from other patches'. It has strained small rings, and hollows about 5 Å deep. Its methyls are all on top, where a real low-k film also has them inside, and often pores."], "on_the_full_layer": {"the_layer_alone": {"room_above_the_roomiest_site_Å": 5.7, "gap_eV": {"r²SCAN+rVV10": 5.95, "HSE06-D3(BJ)": 6.91}, "band_edges_from_the_vacuum_eV": {"r²SCAN+rVV10": {"highest_filled": -7.03, "lowest_empty": -1.08}, "HSE06-D3(BJ)": {"highest_filled": -7.78, "lowest_empty": -0.87}}, "dipole_e_Å": 0.14}, "binding": {"value": {"quantity": "adsorption energy of the whole precursor, which is negative where it binds", "eV": {"r²SCAN+rVV10": -0.68, "HSE06-D3(BJ)": -0.75, "optB88-vdW": -0.89, "rev-vdW-DF2": -0.6, "ωB97M-V": -0.75}, "agreement": "The slab's 5 methods with dispersion agree on the sign, and span 0.29 eV, or 43% of r²SCAN+rVV10's value."}, "held_by": "no bond or hydrogen bond, going by distances", "shortest_distances_Å": {"its C to the face's O": 2.98}, "height_of_its_Ru_above_the_undisturbed_layer's_highest_heavy_atom_Å": 1.2, "bader_charge_of_the_bound_molecule_e": -0.01}, "reactions": [{"sort": "loss of its CO to the gas", "equation": "Ru(chd)(CO)₃ → Ru(chd)(CO)₂* + CO", "outcome": "Its products didn't keep their bonds as DFT relaxed them."}, {"sort": "addition of the face's O–H to its chd ligand and its Ru", "equation": "O–H* + Ru(chd)(CO)₃ → O–Ru(CO)₃(chd·H)*"}, {"sort": "an attack at a lone pair of the inhibitor's O", "equation": "[C₄H₁₀O₃P]* + Ru(chd)(CO)₃ → [C₄H₁₀O₃P]Ru(chd)(CO)₂* + CO", "outcome": "DFT converged a saddle. On the way in between the inhibitors, the potential found no hump that lay above both its own top of the reaction and a level 1.1 eV under the gas.", "doubts": ["Some of these results are doubtful; see the notes after them."], "values": [{"quantity": "energy of the saddle, from the layer and the gas apart", "eV": {"r²SCAN+rVV10": 1.91, "HSE06-D3(BJ)": 1.86, "optB88-vdW": 1.53, "rev-vdW-DF2": 1.89, "ωB97M-V": 1.75}, "agreement": "The slab's 5 methods with dispersion agree on the sign, and span 0.38 eV, or 20% of r²SCAN+rVV10's value."}, {"quantity": "barrier, from the bound precursor to the saddle", "eV": {"r²SCAN+rVV10": 2.59, "HSE06-D3(BJ)": 2.61, "optB88-vdW": 2.42, "rev-vdW-DF2": 2.49, "ωB97M-V": 2.5}, "agreement": "The slab's 5 methods with dispersion span 0.19 eV, or 7% of r²SCAN+rVV10's value."}, {"quantity": "reaction energy with all the products on the surface, from the layer and the gas apart", "eV": {"r²SCAN+rVV10": 0.84, "HSE06-D3(BJ)": 0.72, "optB88-vdW": 0.56, "rev-vdW-DF2": 0.9, "ωB97M-V": 0.54}, "agreement": "The slab's 5 methods with dispersion agree on the sign, and span 0.36 eV, or 43% of r²SCAN+rVV10's value."}, {"quantity": "reaction energy with its last product in the gas, from the layer and the gas apart", "eV": {"r²SCAN+rVV10": 1.02, "HSE06-D3(BJ)": 0.93, "optB88-vdW": 0.81, "rev-vdW-DF2": 1.07, "ωB97M-V": 0.73}, "agreement": "The slab's 5 methods with dispersion agree on the sign, and span 0.34 eV, or 33% of r²SCAN+rVV10's value."}], "states": [{"state": "the reaction's top", "energy_eV": 1.91, "lengths_Å": {"Ru126–O114": 3.07, "Ru126–C141": 2.79}, "height_of_its_Ru_above_the_undisturbed_layer's_highest_heavy_atom_Å": 1.3, "bonded_neighbours_Å": {"O114": "P112 1.46", "Ru126": "C143 1.85, C145 1.97, C130 2.13, C129 2.19, C131 2.20, C132 2.34", "C141": "O142 1.14"}, "bader_charges_e": {"O114": -1.51, "Ru126": 0.7, "C141": 1.1}, "gap_eV": {"r²SCAN+rVV10": 1.25, "HSE06-D3(BJ)": 2.16}, "dipole_e_Å": -0.96}, {"state": "the products on the surface", "energy_eV": 0.84, "lengths_Å": {"Ru126–O114": 2.27, "Ru126–C141": 5.75}, "height_of_its_Ru_above_the_undisturbed_layer's_highest_heavy_atom_Å": 1.1, "bonded_neighbours_Å": {"O114": "P112 1.47, Ru126 2.27", "Ru126": "C143 1.86, C145 1.88, C129 2.12, C130 2.17, C131 2.21, C132 2.25, O114 2.27", "C141": "O142 1.13"}, "bader_charges_e": {"O114": -1.5, "Ru126": 0.88, "C141": 1.22}, "gap_eV": {"r²SCAN+rVV10": 2.69, "HSE06-D3(BJ)": 3.39}, "dipole_e_Å": -1.13}, {"state": "the surface without what leaves", "energy_eV": 1.02, "lengths_Å": {"Ru126–O114": 2.27}, "height_of_its_Ru_above_the_undisturbed_layer's_highest_heavy_atom_Å": 1.1, "bonded_neighbours_Å": {"O114": "P112 1.47, Ru126 2.27", "Ru126": "C143 1.86, C145 1.88, C129 2.12, C130 2.17, C131 2.21, C132 2.25, O114 2.27"}, "bader_charges_e": {"O114": -1.5, "Ru126": 0.88}, "gap_eV": {"r²SCAN+rVV10": 2.68, "HSE06-D3(BJ)": 3.39}, "dipole_e_Å": -1.13}], "positions_Å": {"the reaction's top": "P112 11.55 1.53 17.07; O114 11.54 0.78 18.32; Ru126 9.58 -1.53 18.86; C127 10.90 -4.06 19.81; C128 9.68 -4.56 19.01; C129 9.17 -3.52 18.04; C130 10.09 -2.82 17.23; C131 11.32 -2.46 17.88; C132 11.51 -2.82 19.20; H133 11.66 -4.84 19.85; H134 10.62 -3.86 20.84; H135 9.95 -5.45 18.42; H136 8.89 -4.88 19.69; H137 8.17 -3.69 17.65; H138 9.87 -2.49 16.23; H139 11.99 -1.76 17.39; H140 12.35 -2.38 19.73; C141 7.91 -2.61 20.82; O142 6.92 -2.99 20.42; C143 8.01 -0.75 18.29; O144 7.04 -0.28 17.87; C145 9.86 -0.36 20.42; O146 10.04 0.27 21.35"}, "notes_on_the_results": {"doubts": ["Its saddle wasn't followed down to the reactants and the products."]}}], "rates": {"celsius": [150, 250, 350], "gas_pressure_Pa": 10, "log10_collisions_with_a_site_per_second": [4.2, 4.2, 4.1], "the_whole_molecule": {"vibrations": "estimated", "entropy_of_adsorption_J_per_mol_K_at_250_C_and_1_bar": -194, "desorption": {"log10_prefactor_per_second_at_250_C": 18.1, "arrhenius_activation_energy_eV_at_250_C": {"r²SCAN+rVV10": 0.57, "optB88-vdW": 0.78, "HSE06-D3(BJ)": 0.63, "ωB97M-V": 0.64}, "log10_rate_constant_per_second": {"r²SCAN+rVV10": [11.3, 12.6, "at once"], "rev-vdW-DF2": [12.2, "at once", "at once"], "optB88-vdW": [8.8, 10.6, 11.7], "HSE06-D3(BJ)": [10.5, 12.0, 12.9], "ωB97M-V": [10.4, 11.9, 12.9], "spread": [3.4, null, null]}}, "log10_share_of_sites_taken_if_it_did_not_react": {"r²SCAN+rVV10": [-7.1, -8.4, -9.3], "rev-vdW-DF2": [-8.0, -9.2, -10.0], "optB88-vdW": [-4.6, -6.4, -7.6], "HSE06-D3(BJ)": [-6.3, -7.8, -8.8], "ωB97M-V": [-6.2, -7.7, -8.8], "spread": [3.4, 2.8, 2.4]}}, "reactions": [{"equation": "O–H* + Ru(chd)(CO)₃ → O–Ru(CO)₃(chd·H)*"}, {"equation": "[C₄H₁₀O₃P]* + Ru(chd)(CO)₃ → [C₄H₁₀O₃P]Ru(chd)(CO)₂* + CO, where the inhibitor's group is in square brackets", "vibrations": "estimated", "over_its_transition_state_from_the_bound_molecule": {"log10_prefactor_per_second_at_250_C": 13.4, "arrhenius_activation_energy_eV_at_250_C": {"r²SCAN+rVV10": 2.57, "rev-vdW-DF2": 2.47, "optB88-vdW": 2.4, "HSE06-D3(BJ)": 2.58, "ωB97M-V": 2.48}, "log10_rate_constant_per_second": {"r²SCAN+rVV10": [-17.2, -11.4, -7.4], "rev-vdW-DF2": [-16.0, -10.4, -6.6], "optB88-vdW": [-15.2, -9.8, -6.0], "HSE06-D3(BJ)": [-17.4, -11.5, -7.5], "ωB97M-V": [-16.2, -10.5, -6.7], "spread": [2.2, 1.7, 1.5]}}, "log10_reverse_rate_constant_per_second": {"r²SCAN+rVV10": [-0.1, 2.3, 4.0], "rev-vdW-DF2": [0.9, 3.1, 4.6], "optB88-vdW": [1.1, 3.3, 4.8], "HSE06-D3(BJ)": [-0.9, 1.7, 3.4], "ωB97M-V": [-1.7, 1.0, 2.8], "spread": [2.8, 2.3, 2.0]}, "desorption_of_its_by_product": "at once", "log10_chance_that_a_colliding_molecule_reacts_before_it_leaves": {"r²SCAN+rVV10": [-28.5, -24.0, -20.8], "rev-vdW-DF2": [-28.2, -23.8, -20.7], "optB88-vdW": [-24.0, -20.3, -17.8], "HSE06-D3(BJ)": [-27.9, -23.5, -20.5], "ωB97M-V": [-26.6, -22.4, -19.6], "spread": [4.5, 3.7, 3.0]}, "log10_rate_per_site_per_second_if_it_were_the_only_reaction": {"r²SCAN+rVV10": [-24.3, -19.8, -16.7], "rev-vdW-DF2": [-24.0, -19.6, -16.6], "optB88-vdW": [-19.8, -16.2, -13.7], "HSE06-D3(BJ)": [-23.7, -19.4, -16.4], "ωB97M-V": [-22.4, -18.3, -15.4], "spread": [4.5, 3.6, 3.0]}}]}}, "run_times": ["annealing of the layer with the learned potential PET-MAD and D3(BJ) (125 atoms): 467 s on 16 vCPUs (AMD EPYC).", "search for the precursor's poses on the layer with the learned potential PET-MAD and D3(BJ) (146 atoms): 742 s on 16 vCPUs (AMD EPYC).", "search for the precursor's reaction in the layer with the learned potential PET-MAD and D3(BJ), 3 runs (146 atoms): 2,072 to 3,444 s each on 16 vCPUs (AMD EPYC).", "r²SCAN+rVV10 relaxation of a molecule in the DFT code, with the learned potential PET-MAD choosing the steps, 2 runs (2 to 21 atoms): 14 to 39 s each on 8 vCPUs (AMD EPYC).", "r²SCAN+rVV10 single point of a molecule in the DFT code, with a search for lower electronic states, 2 runs (2 to 21 atoms): 18 to 40 s each on 8 vCPUs (AMD EPYC).", "r²SCAN+rVV10 relaxation, with the learned potential PET-MAD choosing the steps, 12 runs (125 to 146 atoms): 25 to 249 s each on 16 vCPUs (AMD EPYC, Intel Xeon).", "anneals by molecular dynamics, and relaxations with a learned potential, and not DFT, 5 runs (146 atoms): 135 to 161 s each on one shared H100.", "r²SCAN+rVV10 single point, with a search for lower electronic states, 10 runs (125 to 146 atoms): 64 to 221 s each on 16 vCPUs (AMD EPYC, Intel Xeon).", "r²SCAN+rVV10 search for a saddle in the DFT code, with the learned potential PET-MAD choosing the steps, 6 runs (146 atoms): 120 to 2,309 s each on 16 vCPUs (AMD EPYC, Intel Xeon).", "rev-vdW-DF2 single point, with a search for lower electronic states (125 atoms): 55 s on 16 vCPUs (AMD EPYC).", "optB88-vdW single point, with a search for lower electronic states (125 atoms): 50 s on 16 vCPUs (AMD EPYC).", "HSE06-D3(BJ) single point, with a search for lower electronic states (125 atoms): 15 s on one H100.", "ωB97M-V single point, with a search for lower electronic states (125 atoms): 29 s on one H200.", "rev-vdW-DF2 single point of a molecule in the DFT code, with a search for lower electronic states, 2 runs (2 to 21 atoms): 12 to 34 s each on 8 vCPUs (AMD EPYC).", "optB88-vdW single point of a molecule in the DFT code, with a search for lower electronic states, 2 runs (2 to 21 atoms): 10 to 30 s each on 8 vCPUs (AMD EPYC).", "HSE06-D3(BJ) single point of a molecule in the DFT code, with a search for lower electronic states (21 atoms): 9 s on one H200.", "ωB97M-V single point of a molecule in the DFT code, with a search for lower electronic states (21 atoms): 17 s on one H200.", "HSE06-D3(BJ) single point of a molecule in the DFT code, with a search for lower electronic states (2 atoms): 11 s on 8 vCPUs (AMD EPYC).", "ωB97M-V single point of a molecule in the DFT code, with a search for lower electronic states (2 atoms): 28 s on 8 vCPUs (AMD EPYC).", "rev-vdW-DF2 single points on 9 structures in the DFT code, with a search for lower electronic states (146 atoms): 1,029 s on 16 vCPUs (Intel Xeon).", "optB88-vdW single points on 9 structures in the DFT code, with a search for lower electronic states (146 atoms): 840 s on 16 vCPUs (AMD EPYC).", "HSE06-D3(BJ) single points on 9 structures in the DFT code, with a search for lower electronic states (146 atoms): 5,316 s on 16 vCPUs (Intel Xeon).", "ωB97M-V single points on 9 structures in the DFT code, with a search for lower electronic states (146 atoms): 7,020 s on 16 vCPUs (AMD EPYC)."]}